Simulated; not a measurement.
{"reaction": "HfCl2 → HfCl + Cl", "what": "Loss of Cl from hafnium dichloride as a radical, in the gas", "about": "Each species is calculated as one uncharged molecule in vacuum, in its lowest form found, whatever its form in a real solid, liquid or vapour. Molecules are chosen to fill series, and some have never been made.", "series": ["Loss of Cl from MCl2 as a radical, in the gas", "Loss of X from HfX2 as a radical, in the gas", "Loss of Cl from HfClₙ as a radical, in the gas"], "method": {"program": "The DFT code, in Gaussian basis sets, with all electrons and scalar relativity (X2C).", "structures": "Shapes, conformers and spins were searched with the learned potential OrbMol-v2. The lowest few of each spin were then relaxed in PBE0-D3(BJ), which also gave the harmonic vibrations. That used x2c-TZVPPall on C and H, and the energies' basis on other atoms.", "energies": "Single points on those structures, each with a search for lower electronic states, in x2c-TZVPPall (quadruple zeta from K on) with added diffuse functions, and with no counterpoise correction. Open shells are unrestricted, and so is a singlet where that lowers it. Each species has the spin that is lowest in ωB97M-V, which is the main method. ωB97M(2) is a double hybrid. Its second-order term can fail badly for a partly filled d shell, above all in the first row.", "CCSD(T)": "On restricted Hartree–Fock orbitals, in x2c-TZVPPall, plus MP2's change on going to x2c-QZVPPall with added diffuse functions. Hf to Hg instead have cc-pwCVTZ-PP and cc-pwCVQZ-PP, with core potentials. The valence is correlated, with any shells just under it, and the rest is frozen. It isn't extrapolated to a complete basis.", "thermal_terms": "An ideal gas at 1 bar, of rigid rotors with PBE0-D3(BJ)'s unscaled harmonic vibrations. The entropy of modes under about 100 cm⁻¹ is damped by Grimme's formula. Only one conformer counts, so entropies and free energies of floppy molecules are rough. All the methods share these terms, and the spin–orbit shift.", "charges_and_bond_orders": "Intrinsic charges and spin populations come from the DFT code's own form of intrinsic atomic orbitals, and bond orders are Wiberg–Mayer indices in similar orbitals.", "spin_orbit_coupling": "Its shift is that of self-consistent two-component PBE0, in a triple-zeta basis with spin–orbit core potentials on heavy atoms. A light degenerate radical has its first-order lowering instead, and a free F, Cl or Br atom has its hydride's shift plus that lowering (an atom's from the DFT code's built-in PBE atom)."}, "check_against_measurements": "This reaction counts as unchecked, as the check had too few cases like it. On 30 measured transition metals' bond enthalpies (nearly all to F, Cl or methyl, and none of them to Zr or Hf), ωB97M-V is off by a mean of 18 kJ/mol (4.8%), and passes the marks that were set beforehand.", "check_of_the_search": "Of 139 random reactions that were searched again, with 2.5 times the effort and other random starts, 0 of 263 species and 2 of 32 saddles came out over 4 kJ/mol lower. The largest fall in a barrier was 41 kJ/mol (13%). The reaction enthalpies moved by a mean of 0.1 kJ/mol (0.04%). That leaves out 1 whose repeat hadn't ended.", "doubts": ["HfCl has a degenerate ground state, whose spin–orbit lowering (about 17 kJ/mol to first order) is treated only roughly, and may be missed in part or wholly. Every method shares that error.", "Some of these results are doubtful; see the notes after them."], "products_less_reactants": {"enthalpy_at_298_K_kJ_per_mol": {"ωB97M-V": 518.3, "PBE0-D3(BJ)": 519.0, "r²SCAN-D4": 532.3, "ωB97M(2)": 521.2, "CCSD(T)": 516.9}, "agreement": "The 5 values agree on its sign. They span 15 kJ/mol, or 3% of ωB97M-V's.", "its_parts_kJ_per_mol": {"ωB97M-V electronic energy": 528.1, "spin–orbit shift": -9.3, "PBE0-D3(BJ) zero-point energy": -2.4, "heating to 298 K": 1.8}, "PBE0-D3(BJ)_entropy_at_298_K_J_per_mol_K": 117, "ωB97M-V_Gibbs_energy_at_1_bar_kJ_per_mol": {"298 K": 483, "500 K": 458, "700 K": 433}, "D3(BJ)_dispersion's_part_of_PBE0's_value_kJ_per_mol": 3.6}, "the_broken_bond_in_PBE0-D3(BJ)": {"ligand": "Cl", "distances_Å": {"Hf–Cl": 2.312}, "bond_order": 1.02, "relaxed_force_constant_N_per_m": 233, "ligand's_intrinsic_charge_e": -0.36, "ligand's_Bader_charge_e": -0.69, "electronic_energy_to_part_the_unrelaxed_fragments_kJ_per_mol": 527, "their_relaxation_afterwards_kJ_per_mol": {"the rest": 0, "the ligand": 0}}, "ceilings_on_the_rate": {"method": "A rough ceiling, as no path was searched: the equilibrium constant, times the rate at which the two products would rejoin if every collision of hard spheres 5 Å across did so, and at most kT/h. A barrier to rejoining, a change of spin or the need to line up makes the real rate lower, perhaps by powers of ten. It's the forward rate alone, in the high-pressure limit, so a small molecule at a reactor's pressure can be far slower, and a surface far faster. The rates aren't checked against measurements, and an error of 10 kJ/mol changes one 8-fold at 300 °C. The methods share their entropies, whose error can be tenfold too, and isn't in the spread.", "200 °C": {"log10_of_the_rate_per_s": {"ωB97M-V": -41.1, "PBE0-D3(BJ)": -41.2, "r²SCAN-D4": -42.7, "ωB97M(2)": -41.5, "CCSD(T)": -41.0}, "spread_across_methods_in_powers_of_ten": 1.7, "in_ωB97M-V": {"set_by": "the products' parting", "ΔH_kJ_per_mol": 519, "log10_of_the_prefactor_of_exp(−ΔH/RT)_per_s": 16.1}}, "300 °C": {"log10_of_the_rate_per_s": {"ωB97M-V": -31.1, "PBE0-D3(BJ)": -31.2, "r²SCAN-D4": -32.4, "ωB97M(2)": -31.4, "CCSD(T)": -31.0}, "spread_across_methods_in_powers_of_ten": 1.4, "in_ωB97M-V": {"set_by": "the products' parting", "ΔH_kJ_per_mol": 519, "log10_of_the_prefactor_of_exp(−ΔH/RT)_per_s": 16.2}}, "400 °C": {"log10_of_the_rate_per_s": {"ωB97M-V": -24.1, "PBE0-D3(BJ)": -24.2, "r²SCAN-D4": -25.2, "ωB97M(2)": -24.3, "CCSD(T)": -24.0}, "spread_across_methods_in_powers_of_ten": 1.2, "in_ωB97M-V": {"set_by": "the products' parting", "ΔH_kJ_per_mol": 519, "log10_of_the_prefactor_of_exp(−ΔH/RT)_per_s": 16.2}}}, "species": [{"species": "HfCl2", "name": "hafnium dichloride", "formula": "Cl2Hf", "spin": "singlet", "⟨S²⟩_in_ωB97M-V": 0.193, "spins_tried": ["singlet", "triplet"], "electronic_energies_of_other_low_spins_over_this_one_kJ_per_mol": {"triplet": {"ωB97M-V": 50.7, "PBE0-D3(BJ)": 24.9, "r²SCAN-D4": 16.6, "ωB97M(2)": 39.9}}, "starts_relaxed": {"by the learned potential": 18, "by DFT, until clearly higher": 6}, "in_PBE0-D3(BJ)": {"bonds_to_the_centre": [{"ligand": "Cl", "count": 2, "distances_Å": {"Hf–Cl": 2.312}, "bond_order": 1.02, "relaxed_force_constant_N_per_m": 233, "ligand's_intrinsic_charge_e": -0.36}], "angles_degrees": {"Cl–Hf–Cl": [158]}, "centre's_charge_e": {"intrinsic": 0.71, "Bader": 1.37}, "centre's_intrinsic_spin_population": 0.0, "dipole_moment_D": 0.54, "highest_filled_level_eV": -6.11, "orbital_gap_eV": 3.48, "zero_point_energy_kJ_per_mol": 4.6, "entropy_at_298_K_J_per_mol_K": 305, "strongest_harmonic_infrared_bands_[cm⁻¹,km/mol]": [[364, 3], [380, 119]], "atoms_Å": "Hf 0.000 0.000 0.000; Cl 2.261 -0.044 0.481; Cl -1.941 0.525 -1.141"}}, {"species": "HfCl", "name": "hafnium monochloride", "formula": "ClHf", "spin": "doublet", "⟨S²⟩_in_ωB97M-V": 0.771, "spins_tried": ["doublet", "quartet"], "starts_relaxed": {"by the learned potential": 18, "by DFT, until clearly higher": 2}, "in_PBE0-D3(BJ)": {"bonds_to_the_centre": [{"ligand": "Cl", "count": 1, "distances_Å": {"Hf–Cl": 2.286}, "bond_order": 1.22, "relaxed_force_constant_N_per_m": 249, "ligand's_intrinsic_charge_e": -0.31}], "centre's_charge_e": {"intrinsic": 0.31, "Bader": 0.64}, "centre's_intrinsic_spin_population": 1.05, "dipole_moment_D": 1.56, "highest_filled_level_eV": -5.12, "orbital_gap_eV": 3.03, "zero_point_energy_kJ_per_mol": 2.3, "entropy_at_298_K_J_per_mol_K": 257, "strongest_harmonic_infrared_bands_[cm⁻¹,km/mol]": [[378, 24]], "atoms_Å": "Hf 0.000 0.000 0.000; Cl 0.050 0.831 2.130"}}, {"species": "Cl", "name": "chlorine atom", "formula": "Cl", "smiles": "[Cl]", "spin": "doublet", "⟨S²⟩_in_ωB97M-V": 0.752}], "notes_on_the_results": {"doubts": ["In ωB97M-V, HfCl2 is a mixture of spins (⟨S²⟩ is 0.19, against 0.00 for a pure singlet), and its energy isn't corrected for that.", "The DFT code warned of HfCl in r²SCAN-D4 (unstable start), so that method's value is less sure."]}, "run_times": ["search over shapes, conformers and spins, with the learned potential OrbMol-v2, 2 runs (2 to 3 atoms): 11 to 13 s each on 4 vCPUs (AMD EPYC).", "PBE0-D3(BJ) relaxations and vibrations, in the DFT code, 3 runs (1 to 3 atoms): 5 to 1,477 s each on 4 vCPUs (AMD EPYC, Intel Xeon).", "single points in four functionals, with PBE0's charges and bond orders, in the DFT code, 4 runs (1 to 3 atoms): 7 to 244 s each on 4 vCPUs (AMD EPYC, Intel Xeon).", "PBE0 single points without and with spin–orbit coupling, in the DFT code, 3 runs (2 to 3 atoms): 3 to 67 s each on 4 vCPUs (AMD EPYC).", "CCSD(T) in a triple-zeta basis, and MP2 in a quadruple-zeta one, in the DFT code, 2 runs (2 to 3 atoms): 29 to 48 s each on 8 vCPUs (AMD EPYC).", "CCSD(T) in a triple-zeta basis, and MP2 in a quadruple-zeta one, in the DFT code (1 atoms): 4 s on 4 vCPUs (AMD EPYC).", "PBE0-D3(BJ) single points of the two unrelaxed fragments, in the DFT code (2 atoms): 17 s on 4 vCPUs (AMD EPYC)."]}